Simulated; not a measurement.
{"material": "amorphous Hf₄₈Ti₂₂La₂₀Ba₁₀ oxide", "nominal_atomic_percent": {"Ba": 3.57, "Hf": 17.14, "La": 7.14, "O": 64.29, "Ti": 7.86}, "how_its_cells_were_made": "The learned potential PET-MAD-S 1.6 cooled 6 melts of about 99 atoms (starting temperature 4000 to 4400 K) at 88 to 98 K/ps, with its pressure corrected to DFT's, to 45% of their starting temperature, and then to 300 K in a few ps. VASP, in r²SCAN+rVV10 without spin, then relaxed each glass's atoms and volume at 0 K. Springs kept the hot anions from pairing. So fast a quench leaves more disorder than a real glass has, and the composition may really crystallise or unmix.", "cell": "Number 2 of 6. One cell's values scatter about the glass's.", "atoms_in_the_cell": {"Ba": 4, "Hf": 17, "La": 6, "O": 63, "Ti": 8}, "structure": {"method": "A learned potential's quench, last relaxed in r²SCAN+rVV10 by our DFT code.", "cubic_cell_side_angstrom": 11.148, "positions_angstrom": {"Ba": [[7.76, 1.16, 8.83], [8.72, 4.0, 2.78], [3.82, 5.6, 9.32], [10.14, 5.12, 6.68]], "Hf": [[10.13, 8.93, 9.54], [8.39, 9.22, 6.55], [6.69, 1.08, 1.66], [10.1, 1.31, 0.97], [0.07, 1.82, 4.14], [2.42, 10.66, 4.77], [7.35, 5.13, 9.97], [2.34, 4.89, 4.63], [10.33, 6.53, 0.22], [4.81, 10.22, 11.13], [8.23, 0.95, 4.96], [6.98, 7.17, 1.16], [5.87, 9.26, 3.58], [4.52, 2.38, 9.92], [1.32, 0.23, 10.0], [6.53, 8.44, 9.3], [6.08, 6.78, 6.63]], "La": [[2.45, 7.45, 2.27], [5.26, 2.7, 5.34], [2.11, 2.48, 7.21], [1.8, 3.44, 0.95], [10.14, 9.28, 2.5], [4.33, 10.5, 7.56]], "O": [[10.44, 11.09, 9.12], [0.11, 7.24, 1.82], [2.73, 3.13, 9.46], [3.57, 6.54, 4.25], [9.35, 5.85, 4.25], [1.53, 0.34, 8.01], [4.1, 7.01, 6.9], [9.53, 2.53, 4.95], [9.5, 8.64, 4.82], [0.1, 4.69, 10.91], [4.57, 1.59, 8.11], [11.11, 3.12, 8.18], [8.35, 0.3, 1.05], [2.06, 7.52, 8.46], [10.95, 2.62, 2.23], [8.59, 5.62, 0.72], [6.3, 8.8, 7.18], [4.6, 4.26, 3.25], [6.7, 3.1, 1.3], [4.2, 9.75, 4.38], [1.37, 6.2, 5.85], [0.94, 9.38, 10.11], [5.59, 10.6, 2.05], [10.55, 7.03, 9.44], [5.44, 1.04, 0.02], [9.2, 0.03, 6.61], [3.47, 3.99, 6.04], [7.7, 7.15, 10.3], [6.02, 3.62, 9.52], [3.09, 9.51, 0.98], [0.34, 1.96, 10.69], [0.63, 0.42, 5.58], [4.09, 3.64, 0.51], [6.25, 8.83, 0.23], [6.33, 7.53, 4.69], [6.9, 1.66, 3.58], [6.67, 5.58, 2.61], [2.59, 0.97, 0.48], [5.2, 7.63, 2.44], [2.46, 6.99, 11.09], [3.51, 0.91, 5.71], [4.43, 8.29, 9.63], [1.51, 9.57, 3.16], [6.33, 6.22, 8.52], [8.95, 4.46, 9.04], [1.98, 0.96, 3.22], [9.81, 0.46, 3.34], [8.19, 7.13, 6.41], [7.28, 10.16, 4.93], [1.91, 5.0, 2.68], [0.31, 10.9, 0.99], [8.32, 9.3, 8.65], [7.05, 1.74, 6.34], [6.0, 5.14, 5.41], [7.92, 8.16, 2.71], [3.23, 10.5, 9.71], [9.61, 8.57, 0.27], [5.93, 10.43, 9.35], [2.33, 9.3, 6.28], [9.08, 2.53, 10.86], [5.78, 5.69, 0.23], [1.02, 3.37, 5.06], [10.58, 9.13, 7.32]], "Ti": [[10.97, 10.86, 7.27], [10.4, 3.45, 9.8], [2.39, 7.52, 6.69], [5.31, 6.03, 3.84], [2.57, 8.42, 10.03], [5.44, 4.32, 1.53], [2.0, 10.91, 1.76], [8.38, 7.26, 4.42]]}}, "density": {"method": "The volume that VASP's r²SCAN+rVV10 gave after the learned potential's quench.", "known_error": "It was 4% from the measured density (root mean square) in 45 oxide glasses and dense films.", "g_per_cm3": 6.96}, "thermal_conductivity": {"method": "Calculated by the harmonic theory of Allen and Feldman, in r²SCAN+rVV10 without spin, by our plane-wave PAW DFT code. That relaxed the cell's atoms again at its volume, to 0.003 eV/Å, and found its force constants by perturbation theory, at 500 eV and Γ. They were interpolated to 4×4×4 wavevectors, with the long-ranged forces of the Born charges. A mode's diffusivity sums its couplings to the others by the heat flux, and we gave that sum's delta function a Gaussian's standard deviation of 1.1 meV, which is four spacings of the lower half of the modes. The modes have Bose–Einstein statistics, and the structure is frozen at every temperature. Anharmonicity, the long free paths of sound waves, any electrons' heat and a film's interfaces are left out.", "known_error": "It usually reads low, and it failed its check on films. For about 55 bulk oxide glasses at room temperature, it gave a median 0.8 of the measured value, and 0.65 to 1.1 for eight in ten. About a quarter of those were measured as diffusivities, which we multiplied by our own heat capacities. For 19 oxide and nitride films the median was 0.8 too, but that range was 0.5 to 1.6, and it predicted the changes between one laboratory's films no better than assuming none. In–Zn and In–Ga–Zn oxides read 0.45 to 0.75, and no oxide of Hf or Zr could be checked. Other temperatures are nearly unchecked, and the cold values can be much lower still, as Si₃N₄'s was at 100 K.", "cautions": ["Some of these results are doubtful; see the notes after them."], "at_300_k_w_per_m_k": 0.675, "along_x_y_and_z_at_300_k_w_per_m_k": [0.664, 0.614, 0.746], "by_temperature_w_per_m_k": {"100 K": 0.354, "150 K": 0.474, "200 K": 0.564, "250 K": 0.628, "300 K": 0.675, "400 K": 0.733, "500 K": 0.765, "600 K": 0.784}, "notes_on_the_results": {"cautions": ["In this cell, some interpolated modes away from Γ are imaginary, and are left out."]}}, "dielectric_response": {"method": "Perturbation theory in r²SCAN+rVV10 by our DFT code, on a shifted 2×2×2 mesh, with the ions' part from the harmonic modes at Γ. One soft mode can dominate that part in a cell.", "known_error": "These weren't themselves checked against measurements. In 356 oxide cells both constants were a median 2% above those of a method in VASP, whose static constant erred by about 25% against measured oxides. That one was 1.6 to 1.8 times too high for five of nine films with much La or Zr, and only 0.4 to 0.6 of the four highest measured constants, those of Nb₂O₅, SrTa₂O₆, LaLuO₃ and a bismuth borate.", "electronic_dielectric_constant": 4.16, "static_dielectric_constant": 22.8, "mean_born_charges_e": {"Ba": 2.81, "Hf": 4.86, "La": 4.23, "O": -2.44, "Ti": 4.3}}, "run_times": ["r²SCAN+rVV10 relaxation, perturbation theory with a field and Allen–Feldman sums in our DFT code (98 atoms): 804 s on 16 vCPUs (AMD EPYC)."]}